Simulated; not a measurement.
{"formula": "Ba0.5Ca1.5CuO3", "space_group": "Immm", "property": "random alloy", "of": {"alloy": "(Ba1-xCax)2CuO3", "x": 0.75}, "method": {"name": "r²SCAN on a special quasirandom cell of 60 atoms, at 0 K and without the entropy of mixing; the gap is HSE06's without spin–orbit coupling, from that cell's highest filled level to its lowest empty one", "program": "The DFT code, and icet 4.0 for the arrangement", "known_error": "In our tests on nine magnetic oxides of copper, HSE06's gap was always wider than the measured one, by 1.4 eV on average."}, "notes": ["The gap is that of one small arrangement, whose outermost levels may lie on a few atoms, so it can differ in a larger cell.", "Without a U, r²SCAN's gap in a compound with moments on an open d shell can be several times too narrow, or missing.", "r²SCAN can choose the wrong magnetic order for an end member, or give one to a crystal that really has none.", "The distances are means over each shared site's 7 nearest atoms.", "The formation energy is relative to bcc Ba, fcc Ca, fcc Cu and O₂ molecules."], "structure": {"cell": {"a": 3.415, "b": 3.866, "c": 12.367}, "sites": [[{"Ba": 0.25, "Ca": 0.75}, "4i", 0, 0, 0.3517], ["Cu", "2a", 0, 0, 0], ["O", "2d", 0.5, 0, 0.5], ["O", "4i", 0, 0, 0.1573]], "relaxed_in": "r²SCAN", "starting_structure": "one between the relaxed Ba2CuO3 and Ca2CuO3, both begun in the structure of Ba2CuO3, which is a calculated one from the Materials Project"}, "values": {"band_gap_eV": 3.03, "mixing_energy_meV_per_atom": 50.1, "interaction_parameter_eV_per_shared_site": 0.802, "formation_energy_eV_per_atom": -2.311, "net_spin_moment_μB_per_atom": 0.0, "mean_sizes_of_spin_moments_in_atomic_spheres_μB": {"Cu": 0.46}, "density_g_per_cm3": 4.89, "volume_Å3_per_atom": 13.61, "volume_above_vegards_law_percent": 1.0, "mean_nearest_neighbour_distances_Å": {"Ba–O": 2.66, "Ca–O": 2.5}}, "ground_state": {"method": "r²SCAN", "program": "dft", "energy_above_hull_meV_per_atom": 56}, "notes_on_the_results": {"notes": ["Among measured and predicted phases the hull is of Ca2CuO3 (Immm), BaCuO2 (Cmcm) and CaO (Fm-3m), and lies 6 meV per atom below the end members in this structure, from which the mixing energy is taken.", "The cell's spins were started in the antiferromagnetic order that was found for Ca2CuO3. No other start was tried, so a lower state may exist, and a real alloy's spins may be disordered. The mixing energy is taken from each end member's own lowest state, which for Ba2CuO3 is antiferromagnetic.", "The structure is the supercell's average, in Ba2CuO3's symmetry, and the atoms lie up to 0.37 Å from its sites. A learned potential took the relaxation's first steps, and DFT finished it."]}, "run_times": {"this_property": ["r²SCAN single point, 7 runs: from 7 s (6 atoms, 120 k-points, spin-polarised) to 41 s (12 atoms, 144 k-points, spin-polarised, light settings) on 4 vCPUs (Intel Xeon), summing to 2.4 min.", "r²SCAN single point, 4 runs (12 atoms, spin-polarised): from 6 s (144 k-points, light settings) to 26 s (200 k-points) on 16 vCPUs (Intel Xeon), summing to 47 s.", "r²SCAN relaxation, 2 runs (6 atoms, 392 k-points): 10 s (5 steps) and 19 s (4 steps) on 4 vCPUs (Intel Xeon).", "r²SCAN relaxation, 2 runs (spin-polarised, 6 steps): 7 s (12 atoms, 90 k-points) and 22 s (6 atoms, 392 k-points) on 16 vCPUs (Intel Xeon).", "r²SCAN relaxation (12 atoms, 90 k-points, spin-polarised, 7 steps): 3.6 min on 16 vCPUs (Intel Xeon).", "r²SCAN single point, 2 runs (12 atoms, 200 k-points, spin-polarised): 56 to 86 s each on 16 vCPUs (Intel Xeon).", "r²SCAN single point with band energies, 2 runs (12 atoms, 200 k-points, spin-polarised): 9 s (bands at 41 k-points) and 18 s (bands at 96 k-points) on 16 vCPUs (Intel Xeon).", "The learned potential PET-MAD, first guess at the structure, which DFT may not use (6 atoms): 13 s on 4 vCPUs (AMD EPYC).", "r²SCAN single point, 12 runs: from 7 s (6 atoms, 392 k-points, light settings) to 19 s (12 atoms, 196 k-points, spin-polarised, light settings) on 4 vCPUs (AMD EPYC), summing to 2.0 min.", "r²SCAN single point, 6 runs (spin-polarised): from 7 s (12 atoms, 200 k-points, light settings) to 2.5 min (60 atoms, 48 k-points) on 16 vCPUs (AMD EPYC), summing to 3.5 min.", "r²SCAN relaxation, 2 runs (6 atoms): 10 s (240 k-points, 6 steps) and 13 s (480 k-points, 5 steps) on 4 vCPUs (AMD EPYC).", "r²SCAN relaxation, 6 runs: from 8 s (6 atoms, 480 k-points, spin-polarised, 6 steps) to 4.0 min (60 atoms, 36 k-points, spin-polarised, 6 steps) on 16 vCPUs (AMD EPYC), summing to 4.7 min.", "r²SCAN single point with band energies, 4 runs (spin-polarised): from 12 s (12 atoms, 288 k-points, bands at 54 k-points) to 6.0 min (60 atoms, 48 k-points, bands at 83 k-points) on 16 vCPUs (AMD EPYC), summing to 12 min.", "The learned potential PET-OMat, relaxations of the shaken end members, with the choice of their supercell (60 atoms): 30 s on 4 vCPUs (AMD EPYC).", "icet and the learned potential PET-OMat, search for a special quasirandom structure, and its relaxation to start DFT from (60 atoms): 41 s on 4 vCPUs (AMD EPYC).", "HSE06 single point with band energies (60 atoms, 8 k-points, bands at 3 k-points, spin-polarised): 3.2 min on 32 vCPUs (AMD EPYC).", "Together these used 9.7 vCPU-hours.", "Its runs, timed or not, include those on its pure end members."]}}